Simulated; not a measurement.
{"formula": "CaY2Te4", "space_group": "Cmcm", "property": "Bader charges", "method": {"name": "r²SCAN+rVV10, with Bader's analysis of the density", "program": "our DFT code", "known_error": "In our tests on over 100 crystals, our DFT code's and VASP's mean charges of an element differed by 0.01 e in the median, and by about 0.3 e at most, in perchlorates, where our DFT code's match a calculation with all the electrons."}, "notes": ["A Bader charge is not an oxidation state: in a salt it's usually smaller, and in an alloy it also counts how the atoms share the space.", "Our own script averages the atoms' charges, and gives any maximum of the density on a bond between two like atoms of a non-metal or metalloid to those atoms.", "The values leave out spin–orbit coupling.", "The remaining notes are on the crystal's structure and ground state.", "Without spin–orbit coupling, a narrow gap in r²SCAN+rVV10 of a compound of Sb, Te, Hg or Tl can be too wide as well as too narrow.", "With spin–orbit coupling a gap in r²SCAN+rVV10 is usually too narrow, so it needn't be nearer the real one than the gap without."], "caution": "The crystal's structure or ground state is in some doubt; see the notes after the results.", "structure": {"cell": {"a": 4.323, "b": 14.258, "c": 15.008}, "sites": [["Ca", "4c", 0, 0.1148, 0.25], ["Y", "8f", 0, 0.3653, 0.0699], ["Te", "4a", 0, 0, 0], ["Te", "4c", 0, 0.4572, 0.25], ["Te", "8f", 0, 0.276, 0.6194]], "relaxed_in": "r²SCAN+rVV10", "starting_structure": "a calculated one from the Alexandria database"}, "values": {"mean_charges_e": {"Ca": 1.5, "Y": 1.87, "Te": -1.31}, "mean_basin_volumes_Å3": {"Ca": 15.7, "Y": 16.3, "Te": 45.7}}, "ground_state": {"method": "r²SCAN+rVV10", "program": "our DFT code", "energy_above_hull_meV_per_atom": 37, "magnetic_order": "none"}, "notes_on_the_results": {"notes": ["The remaining notes are on the crystal's structure and ground state.", "Another structure of this formula, one from the Materials Project in space group P2/m, lies 24 meV per atom below the crystal."]}, "run_times": {"this_property": ["Our DFT code, r²SCAN+rVV10 single point with Bader charges (14 atoms, 96 k-points): 18 s on 16 vCPUs (AMD EPYC)."]}}